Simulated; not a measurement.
{"material": "amorphous SiO₂/largely crystalline HfO₂ with an oxide layer of 75% Nb and 25% Y", "family": "dipole layers between amorphous silica and largely crystalline hafnia", "design": {"dopant": "Y", "codopant": "Nb", "share": 75}, "added_cations_1e14_per_cm2": {"Nb": 5.44, "Y": 1.81}, "method": "Learned potentials made this structure. NEP89 quenched the two films, and PET-MAD relaxed them, and then, with every mass set to 25 u, melted the middle of the stack at 5000 K, held it at 3200 K for 4.5 ps, cooled it to 1400 K in 9 ps and then to 100 K, and relaxed it. r²SCAN at 500 eV (PAW, Γ point, dipole correction) then relaxed it for up to 12 steps, towards 0.12 eV/Å. Atoms tagged 0 stayed where the potentials put them, and those tagged 2 moved as one body. The undoped stacks' and crystalline oxides' values were calculated beforehand in the DFT code, with the same PAW files. A threshold shift is the vacuum step of a blank, which is the same stack with a layer of HfO₂, less this stack's.", "check_against_measurements": "This method missed its check: for six elements, differences between mean shifts were 0.32 V off, where 0.25 was allowed and predicting no change gives 0.44. That supports a large change's direction, and not its size. The other quantities are unchecked. No measured shift was compared for Nb. Measured with Y alone, in other stacks: −0.14 V for 0.1 nm of its oxide, and −0.22 V for 0.7 nm (Zheng et al., IEEE Transactions on Electron Devices, 2022).", "limits": "There is no silicon channel, gate metal or fixed charge, and the layer was put at the interface by hand. The potentials have no explicit long-range electrostatics. PET-MAD's energies favour large dipoles more than r²SCAN's do, so it probably exaggerates differences between layers. The slab's free faces can set its gap. The melt's height is fixed by an assumed volume for each oxide, which the added thickness mostly repeats.", "note": "This is one small glass. Its step scatters from glass to glass by 0.6 to 1.2 V, depending on the layer, so only the mean of many is a prediction. A state's shares are as the DFT code divides it among the atoms, and another division would give other shares.", "zero_of_the_shifts": "The blank only adds HfO₂ to HfO₂, which should shift nothing, yet its vacuum step lies 0.26 ± 0.05 V from that of the stack with no layer, for an unknown cause. So the zero of these shifts is unsure by about that much, and those from the blank were mostly more negative than the measured ones. This layer's mean shift is negative from the blank and positive from the stack with no layer, so the calculation doesn't show which way it moves a threshold.", "threshold_shift_of_all_cells_V": {"mean": -0.268, "standard_error": 0.062, "cells": 126, "mean_from_the_stack_with_no_layer": 0.007}, "r2SCAN": {"vacuum_step_hafnia_less_silica_eV": -1.332, "slab_gap_eV": 3.649, "highest_filled_state_shares": {"O": 0.96, "Si": 0.0, "Hf": 0.03, "Y": 0.0, "Nb": 0.01}, "lowest_empty_state_shares": {"O": 0.33, "Si": 0.0, "Hf": 0.04, "Y": 0.01, "Nb": 0.62}, "threshold_shift_V": -0.595, "largest_force_left_eV_per_angstrom": 0.085, "dopants": {"Nb": {"effective_coordination_number": 4.08, "oxygen_bond_angstrom": 1.882, "share_of_its_oxygens_on_Si": 0.31, "share_of_its_oxygens_on_Hf": 0.46}, "Y": {"effective_coordination_number": 5.17, "oxygen_bond_angstrom": 2.226, "share_of_its_oxygens_on_Si": 0.33, "share_of_its_oxygens_on_Hf": 0.22}}, "Si_O_Si_bridges": 43, "oxygens_on_one_Si": 10, "O_O_bonds": 0}, "structure_from_the_learned_potentials": {"cell_angstrom": [10.5, 10.5, 30.0], "elements": "O O O O Si O O Si Si Si O O Si O O O O Si Si O O O O O Si Si O Si O O O O O Si Si Si O Si Si Si Si O O O O O O Si O O O O O O O O O O Si Si Si O O Si O O Si O O O Si O O O O O Hf O O Hf O O O O Hf O O O O O O O Hf O Hf O Hf O O Hf O O Hf Hf Hf Hf O Hf Hf O O Hf O O Hf O O O O O O Hf Hf O Hf O O O O O Hf Hf Hf O O Hf O Hf O O Hf O O O Y Nb O O O O Nb Nb O Nb O O O O O Nb Nb O O O O O O O Y O", "tags": "10110100000110001001000101100101011111111000110110010101111011101001000121111222212212211111221112221112111221121212212121112112121222221221122211111111111111111111111111", "positions_angstrom": [[4.716, 5.447, 10.053], [8.428, 9.501, 7.562], [1.222, 2.542, 9.768], [2.164, 5.756, 10.579], [6.46, 1.243, 6.085], [7.547, 5.489, 14.123], [7.334, 5.438, 5.802], [0.918, 10.482, 6.599], [5.293, 10.36, 8.33], [8.407, 6.592, 6.26], [3.147, 2.494, 6.168], [10.107, 5.872, 13.349], [7.721, 9.5, 11.126], [2.041, 4.934, 6.138], [6.105, 4.55, 8.052], [6.341, 0.931, 7.678], [5.078, 10.459, 9.911], [0.314, 2.493, 8.412], [7.405, 8.448, 8.257], [2.066, 10.094, 10.184], [0.814, 1.424, 7.322], [8.409, 8.034, 5.43], [5.873, 8.886, 7.868], [5.28, 2.936, 10.094], [0.693, 5.272, 7.006], [5.16, 0.012, 11.517], [5.047, 1.488, 12.135], [3.574, 0.929, 6.213], [9.287, 2.164, 8.805], [4.029, 1.114, 17.158], [3.861, 0.274, 7.689], [3.805, 9.827, 12.128], [2.281, 0.068, 5.701], [0.815, 9.418, 9.397], [3.596, 5.459, 11.22], [10.047, 4.95, 12.01], [6.18, 3.776, 12.589], [0.906, 6.382, 9.818], [9.157, 1.11, 10.059], [7.599, 4.11, 13.255], [2.289, 10.312, 11.764], [7.872, 6.982, 7.753], [10.147, 10.115, 5.651], [5.003, 0.852, 5.415], [8.957, 9.206, 12.049], [0.696, 7.959, 10.033], [0.218, 3.897, 7.671], [4.726, 8.599, 16.01], [1.86, 1.345, 12.101], [9.927, 5.966, 6.235], [1.153, 6.205, 8.234], [6.352, 9.57, 12.016], [7.592, 0.254, 5.425], [8.833, 0.681, 17.428], [3.555, 4.084, 8.179], [7.722, 0.544, 10.468], [3.696, 3.964, 11.89], [7.489, 7.039, 16.258], [0.849, 2.397, 11.357], [6.264, 4.364, 6.42], [5.048, 3.044, 11.733], [10.03, 10.312, 9.684], [10.156, 5.672, 10.555], [4.898, 4.13, 9.092], [9.873, 1.7, 11.408], [6.743, 2.852, 5.97], [3.355, 4.049, 6.553], [0.72, 3.806, 12.107], [0.94, 9.397, 7.803], [4.732, 4.597, 5.865], [8.635, 9.6, 5.952], [7.553, 8.49, 9.864], [4.533, 9.572, 22.769], [3.042, 9.402, 18.832], [4.354, 2.726, 14.76], [5.7, 4.296, 20.759], [9.506, 4.329, 18.132], [7.302, 0.825, 24.529], [2.004, 9.57, 22.563], [0.762, 2.572, 24.152], [7.302, 7.828, 24.541], [8.471, 7.652, 20.913], [7.302, 4.321, 24.535], [4.859, 4.326, 24.578], [4.461, 0.837, 19.143], [4.858, 7.82, 24.58], [4.538, 2.574, 22.764], [8.282, 9.044, 18.782], [8.423, 0.786, 20.741], [8.291, 4.371, 20.997], [3.19, 6.105, 19.006], [1.955, 6.995, 14.403], [6.007, 2.572, 24.158], [9.78, 9.571, 22.772], [4.32, 4.286, 19.245], [8.185, 6.026, 18.713], [6.975, 2.632, 20.444], [4.86, 0.824, 24.58], [7.253, 6.081, 22.58], [6.006, 9.572, 24.161], [5.723, 5.979, 18.974], [3.136, 7.868, 20.908], [9.679, 1.241, 19.172], [0.757, 6.072, 24.154], [1.794, 2.478, 20.481], [1.759, 9.719, 20.425], [0.574, 0.842, 20.829], [3.419, 7.822, 23.049], [6.002, 6.073, 24.161], [2.789, 4.368, 20.881], [6.684, 1.914, 16.287], [8.666, 7.824, 23.062], [3.111, 2.638, 19.03], [7.252, 9.574, 22.576], [7.092, 5.979, 20.556], [4.536, 6.074, 22.761], [10.114, 4.326, 24.582], [0.279, 3.003, 19.292], [2.055, 7.825, 24.527], [5.932, 0.824, 20.647], [9.782, 6.076, 22.768], [1.826, 6.242, 20.43], [7.037, 9.539, 20.376], [3.172, 0.788, 20.834], [3.422, 4.323, 23.046], [4.676, 7.948, 14.503], [5.578, 2.584, 18.878], [2.009, 2.575, 22.563], [5.907, 7.804, 20.654], [2.055, 4.319, 24.52], [4.47, 7.847, 19.189], [3.424, 0.822, 23.046], [8.67, 4.324, 23.061], [10.115, 0.824, 24.581], [9.785, 2.576, 22.768], [0.76, 9.57, 24.153], [0.63, 8.032, 20.374], [8.672, 0.824, 23.058], [2.055, 0.82, 24.517], [7.598, 4.351, 16.908], [9.622, 7.539, 19.114], [2.006, 6.079, 22.567], [10.113, 7.82, 24.585], [7.257, 2.578, 22.574], [10.096, 9.783, 13.727], [6.504, 5.759, 17.206], [3.818, 6.705, 12.218], [4.866, 4.458, 17.121], [8.671, 0.422, 14.885], [0.221, 5.704, 19.278], [4.917, 2.557, 16.376], [1.52, 9.563, 17.062], [8.316, 2.81, 18.951], [8.506, 2.004, 15.884], [9.915, 2.976, 16.672], [3.155, 9.074, 16.128], [8.22, 3.007, 14.247], [0.777, 10.326, 15.639], [9.315, 8.191, 14.946], [3.095, 7.885, 13.501], [9.097, 6.342, 14.958], [5.919, 9.634, 16.041], [1.599, 9.248, 12.788], [0.313, 8.218, 17.544], [9.883, 5.636, 16.434], [0.923, 0.163, 18.548], [5.575, 9.599, 18.904], [8.585, 4.278, 11.979], [7.944, 9.364, 16.492], [4.944, 7.433, 17.148]]}, "structure_after_r2SCAN": {"cell_angstrom": [10.5, 10.5, 30.0], "elements": "O O O O Si O O Si Si Si O O Si O O O O Si Si O O O O O Si Si O Si O O O O O Si Si Si O Si Si Si Si O O O O O O Si O O O O O O O O O O Si Si Si O O Si O O Si O O O Si O O O O O Hf O O Hf O O O O Hf O O O O O O O Hf O Hf O Hf O O Hf O O Hf Hf Hf Hf O Hf Hf O O Hf O O Hf O O O O O O Hf Hf O Hf O O O O O Hf Hf Hf O O Hf O Hf O O Hf O O O Y Nb O O O O Nb Nb O Nb O O O O O Nb Nb O O O O O O O Y O", "tags": "10110100000110001001000101100101011111111000110110010101111011101001000121111222212212211111221112221112111221121212212121112112121222221221122211111111111111111111111111", "positions_angstrom": [[4.697, 5.42, 10.089], [8.428, 9.501, 7.562], [1.206, 2.549, 9.779], [2.124, 5.674, 10.538], [6.46, 1.243, 6.085], [7.416, 5.562, 14.014], [7.334, 5.438, 5.802], [0.918, 10.482, 6.599], [5.293, 10.36, 8.33], [8.407, 6.592, 6.26], [3.147, 2.494, 6.168], [9.994, 5.886, 13.316], [7.694, 9.494, 11.117], [2.041, 4.934, 6.138], [6.105, 4.55, 8.052], [6.341, 0.931, 7.678], [5.067, 10.439, 9.909], [0.314, 2.493, 8.412], [7.405, 8.448, 8.257], [2.02, 10.118, 10.202], [0.814, 1.424, 7.322], [8.409, 8.034, 5.43], [5.873, 8.886, 7.868], [5.249, 2.907, 10.07], [0.693, 5.272, 7.006], [5.124, -0.024, 11.517], [5.01, 1.458, 12.129], [3.574, 0.929, 6.213], [9.287, 2.164, 8.805], [3.774, 1.165, 17.096], [3.861, 0.274, 7.689], [3.76, 9.8, 12.109], [2.281, 0.068, 5.701], [0.8, 9.409, 9.398], [3.536, 5.399, 11.221], [9.956, 4.956, 11.98], [6.074, 3.782, 12.564], [0.887, 6.369, 9.811], [9.143, 1.091, 10.044], [7.5, 4.164, 13.179], [2.252, 10.324, 11.782], [7.872, 6.982, 7.753], [10.147, 10.115, 5.651], [5.003, 0.852, 5.415], [8.933, 9.207, 12.036], [0.723, 7.949, 10.043], [0.218, 3.897, 7.671], [4.522, 8.658, 15.968], [1.838, 1.363, 12.118], [9.927, 5.966, 6.235], [1.153, 6.205, 8.234], [6.33, 9.554, 12.013], [7.592, 0.254, 5.425], [8.518, 0.753, 17.381], [3.555, 4.084, 8.179], [7.703, 0.534, 10.45], [3.605, 3.884, 11.844], [7.266, 7.09, 16.159], [0.817, 2.404, 11.366], [6.264, 4.364, 6.42], [4.982, 3.003, 11.701], [9.998, 10.283, 9.666], [10.115, 5.686, 10.534], [4.898, 4.13, 9.092], [9.858, 1.663, 11.405], [6.743, 2.852, 5.97], [3.355, 4.049, 6.553], [0.624, 3.808, 12.116], [0.94, 9.397, 7.803], [4.732, 4.597, 5.865], [8.635, 9.6, 5.952], [7.54, 8.477, 9.862], [4.205, 9.657, 22.712], [2.747, 9.458, 18.76], [4.007, 2.776, 14.724], [5.4, 4.365, 20.697], [9.25, 4.404, 18.083], [6.974, 0.911, 24.471], [1.676, 9.655, 22.505], [0.434, 2.658, 24.094], [6.973, 7.913, 24.483], [8.174, 7.735, 20.849], [6.973, 4.406, 24.478], [4.53, 4.411, 24.52], [4.183, 0.921, 19.079], [4.53, 7.905, 24.522], [4.209, 2.66, 22.706], [7.988, 9.099, 18.702], [8.124, 0.857, 20.668], [7.996, 4.458, 20.936], [2.906, 6.192, 18.947], [1.79, 7.004, 14.436], [5.678, 2.658, 24.1], [9.452, 9.657, 22.714], [4.044, 4.375, 19.167], [7.901, 6.104, 18.644], [6.682, 2.705, 20.377], [4.532, 0.91, 24.522], [6.925, 6.166, 22.522], [5.677, 9.657, 24.103], [5.447, 6.046, 18.927], [2.838, 7.955, 20.849], [9.396, 1.324, 19.108], [0.428, 6.158, 24.096], [1.514, 2.562, 20.413], [1.455, 9.81, 20.366], [0.271, 0.93, 20.771], [3.09, 7.908, 22.991], [5.673, 6.159, 24.103], [2.491, 4.453, 20.814], [6.419, 2.022, 16.109], [8.338, 7.909, 23.005], [2.835, 2.726, 18.959], [6.923, 9.659, 22.518], [6.803, 6.057, 20.5], [4.207, 6.16, 22.703], [9.786, 4.412, 24.525], [0.002, 3.089, 19.247], [1.727, 7.911, 24.469], [5.636, 0.902, 20.591], [9.454, 6.161, 22.71], [1.541, 6.33, 20.37], [6.748, 9.616, 20.306], [2.872, 0.869, 20.765], [3.093, 4.409, 22.988], [4.513, 7.949, 14.49], [5.309, 2.656, 18.803], [1.68, 2.66, 22.505], [5.614, 7.883, 20.605], [1.727, 4.405, 24.462], [4.199, 7.915, 19.142], [3.095, 0.908, 22.989], [8.341, 4.41, 23.003], [9.787, 0.909, 24.523], [9.456, 2.662, 22.711], [0.432, 9.655, 24.095], [0.337, 8.122, 20.309], [8.344, 0.909, 23.0], [1.727, 0.906, 24.459], [7.337, 4.412, 16.844], [9.341, 7.623, 19.057], [1.677, 6.164, 22.51], [9.784, 7.906, 24.527], [6.929, 2.664, 22.516], [9.99, 9.884, 13.717], [6.287, 5.842, 17.158], [3.671, 6.619, 12.262], [4.631, 4.537, 17.057], [8.498, 0.488, 14.831], [-0.062, 5.792, 19.228], [4.643, 2.631, 16.311], [1.311, 9.619, 17.04], [8.04, 2.894, 18.904], [8.27, 2.069, 15.831], [9.664, 3.028, 16.667], [2.94, 9.083, 16.086], [8.141, 3.093, 14.193], [0.634, 10.443, 15.615], [9.159, 8.261, 14.877], [2.932, 7.846, 13.496], [8.938, 6.412, 14.876], [5.701, 9.71, 15.985], [1.521, 9.283, 12.803], [0.032, 8.319, 17.481], [9.647, 5.709, 16.389], [0.654, 0.24, 18.503], [5.282, 9.674, 18.858], [8.486, 4.301, 11.9], [7.737, 9.417, 16.395], [4.748, 7.512, 17.123]]}, "run_times": ["melt and quench of 2 cells with the learned potential PET-MAD, 64 runs (170 atoms): 3,307 to 7,091 s each on 4 vCPUs (AMD EPYC, Intel Xeon).", "r²SCAN relaxation, 127 runs (170 atoms): 112 to 1,051 s each on 16 vCPUs (AMD EPYC, Intel Xeon).", "HSE06 single point, 4 runs (170 atoms): 429 to 949 s each on 16 vCPUs (AMD EPYC, Intel Xeon)."]}